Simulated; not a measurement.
{"formula": "(NH4)2Mg(SO4)2·6H2O", "space_group": "P2_1/c", "property": "electric field gradients and quadrupole couplings", "method": {"name": "r²SCAN+rVV10", "program": "dft", "known_error": "In our tests on 74 crystals, 83 quadrupole couplings of various elements lay typically 10% from the measured ones, and within 25% four times in five, though small ones can be far off."}, "notes": ["The gradients are for atoms at rest. Vzz is the tensor's principal value of largest size. A coupling is the size of eQVzz/h, for the isotope's tabulated quadrupole moment Q (Stone, IAEA, INDC(NDS)-0833, 2021). A site's number counts its element's sites in the structure's order.", "Our tests had no ²H, and no ¹⁴N in a molecule. Where water or a CH₃, NH₃ or NH₄ group turns, a measured coupling is an average, and can be far smaller.", "The remaining notes are on the crystal's structure and ground state.", "In a crystal of molecules, the gap in r²SCAN+rVV10 was typically 35 to 45% narrower than by G₀W₀ in our tests."], "caution": "Some of these results are doubtful; see the notes after them.", "structure": {"cell": {"a": 5.956, "b": 12.657, "c": 9.328, "beta": 107.76}, "sites": [["N", "4e", 0.3891, 0.1382, 0.6386], ["H", "4e", 0.0304, 0.1815, 0.8618], ["H", "4e", 0.0359, 0.5971, 0.7663], ["H", "4e", 0.1055, 0.1296, 0.2444], ["H", "4e", 0.2437, 0.16, 0.5508], ["H", "4e", 0.3391, 0.0945, 0.2117], ["H", "4e", 0.3339, 0.6452, 0.538], ["H", "4e", 0.3519, 0.5629, 0.4179], ["H", "4e", 0.3545, 0.0679, 0.6838], ["H", "4e", 0.4342, 0.1955, 0.7206], ["H", "4e", 0.5295, 0.1252, 0.5982], ["Mg", "2a", 0, 0, 0], ["S", "4e", 0.2416, 0.6419, 0.0992], ["O", "4e", 0.047, 0.1066, 0.8409], ["O", "4e", 0.0138, 0.6815, 0.1134], ["O", "4e", 0.1701, 0.1067, 0.165], ["O", "4e", 0.2021, 0.5837, 0.9566], ["O", "4e", 0.3135, 0.5699, 0.5119], ["O", "4e", 0.3534, 0.5701, 0.2274], ["O", "4e", 0.4046, 0.7314, 0.1049]], "relaxed_in": "r²SCAN+rVV10", "starting_structure": "a measured one from the Crystallography Open Database"}, "values": {"sites": {"N": {"Vzz_1e21_V_per_m2": -0.4, "asymmetry": 0.39, "Vzz_axis": "at 13° to the line to its nearest atom, an H", "isotope": "14N", "quadrupole_coupling_size_MHz": 0.197, "highest_NQR_line_MHz": 0.167}, "H1": {"Vzz_1e21_V_per_m2": 3.48, "asymmetry": 0.12, "isotope": "2H", "quadrupole_coupling_size_MHz": 0.241, "highest_NQR_line_MHz": 0.187}, "H2": {"Vzz_1e21_V_per_m2": 3.49, "asymmetry": 0.11, "isotope": "2H", "quadrupole_coupling_size_MHz": 0.241, "highest_NQR_line_MHz": 0.188}, "H3": {"Vzz_1e21_V_per_m2": 3.54, "asymmetry": 0.13, "isotope": "2H", "quadrupole_coupling_size_MHz": 0.245, "highest_NQR_line_MHz": 0.191}, "H4": {"Vzz_1e21_V_per_m2": 2.76, "asymmetry": 0.01, "isotope": "2H", "quadrupole_coupling_size_MHz": 0.19, "highest_NQR_line_MHz": 0.143}, "H5": {"Vzz_1e21_V_per_m2": 3.46, "asymmetry": 0.13, "isotope": "2H", "quadrupole_coupling_size_MHz": 0.239, "highest_NQR_line_MHz": 0.187}, "H6": {"Vzz_1e21_V_per_m2": 3.31, "asymmetry": 0.12, "isotope": "2H", "quadrupole_coupling_size_MHz": 0.229, "highest_NQR_line_MHz": 0.179}, "H7": {"Vzz_1e21_V_per_m2": 3.62, "asymmetry": 0.12, "isotope": "2H", "quadrupole_coupling_size_MHz": 0.25, "highest_NQR_line_MHz": 0.195}, "H8": {"Vzz_1e21_V_per_m2": 2.71, "asymmetry": 0.02, "isotope": "2H", "quadrupole_coupling_size_MHz": 0.187, "highest_NQR_line_MHz": 0.141}, "H9": {"Vzz_1e21_V_per_m2": 2.85, "asymmetry": 0.0, "isotope": "2H", "quadrupole_coupling_size_MHz": 0.197, "highest_NQR_line_MHz": 0.148}, "H10": {"Vzz_1e21_V_per_m2": 2.85, "asymmetry": 0.02, "isotope": "2H", "quadrupole_coupling_size_MHz": 0.197, "highest_NQR_line_MHz": 0.149}, "Mg": {"Vzz_1e21_V_per_m2": -0.72, "asymmetry": 0.58, "isotope": "25Mg", "quadrupole_coupling_size_MHz": 3.47, "highest_NQR_line_MHz": 0.984}, "S": {"Vzz_1e21_V_per_m2": -0.65, "asymmetry": 0.58, "isotope": "33S", "quadrupole_coupling_size_MHz": 1.09, "highest_NQR_line_MHz": 0.576}, "O1": {"Vzz_1e21_V_per_m2": -13.5, "asymmetry": 0.78, "isotope": "17O", "quadrupole_coupling_size_MHz": 8.33, "highest_NQR_line_MHz": 2.28}, "O2": {"Vzz_1e21_V_per_m2": 13.5, "asymmetry": 0.03, "isotope": "17O", "quadrupole_coupling_size_MHz": 8.37, "highest_NQR_line_MHz": 2.51}, "O3": {"Vzz_1e21_V_per_m2": -13.4, "asymmetry": 0.8, "isotope": "17O", "quadrupole_coupling_size_MHz": 8.3, "highest_NQR_line_MHz": 2.27}, "O4": {"Vzz_1e21_V_per_m2": 13.4, "asymmetry": 0.05, "isotope": "17O", "quadrupole_coupling_size_MHz": 8.27, "highest_NQR_line_MHz": 2.48}, "O5": {"Vzz_1e21_V_per_m2": -13.2, "asymmetry": 0.76, "isotope": "17O", "quadrupole_coupling_size_MHz": 8.17, "highest_NQR_line_MHz": 2.25}, "O6": {"Vzz_1e21_V_per_m2": 13.5, "asymmetry": 0.03, "isotope": "17O", "quadrupole_coupling_size_MHz": 8.33, "highest_NQR_line_MHz": 2.5}, "O7": {"Vzz_1e21_V_per_m2": 13.4, "asymmetry": 0.05, "isotope": "17O", "quadrupole_coupling_size_MHz": 8.28, "highest_NQR_line_MHz": 2.48}}}, "ground_state": {"method": "r²SCAN+rVV10", "program": "dft", "energy_above_hull_meV_per_atom": 0, "magnetic_order": "none"}, "notes_on_the_results": {"notes": ["By Löwdin's projections, N's p orbital along the axis of Vzz holds 1.42 electrons, and the two across it 1.41 each on average. These counts move charge from anions to cations, so they compare only between sites with like neighbours, and to about 0.03 electron. In our tests an imbalance of under 0.2 electron followed the gradient poorly.", "Where the asymmetry is near 1, Vzz's sign and axis say little.", "The remaining notes are on the crystal's structure and ground state.", "Its volume ends 5% smaller than in the measured structure from which it began. The calculation leaves out thermal and zero-point expansion."]}, "run_times": {"this_property": ["r²SCAN+rVV10 single point with electric field gradients (78 atoms, 60 k-points): 26 s on 16 vCPUs (AMD EPYC).", "r²SCAN+rVV10 single point (78 atoms, 60 k-points): 57 s on 16 vCPUs (Intel Xeon).", "Together these used 22 vCPU-minutes."]}}